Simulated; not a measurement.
{"material": "TiNi on N-terminated diamond(001)", "family": "contacts to diamond", "design": {"semiconductor": "diamond", "face": "(001)", "contact": "TiNi", "termination": "N"}, "name": "TiNi on N-terminated diamond(001)", "semiconductor": "diamond", "semiconductor_face": "(001)", "contact": "TiNi", "contact_structure": "relaxed from COD 9010010", "contact_space_group": "P2_1/m", "spin": "none, so any magnetic order is left out", "terminating_element": "N", "segregated_element": null, "method": "Periodic cells of alternating semiconductor and contact, each with two interfaces and its own orientation of the contact, which takes the strain. The learned potential PET-MAD chose each cell's endings and arrangement. Our DFT code then relaxed all but the semiconductor's middle in r²SCAN (PAW, 480 eV). A barrier joins r²SCAN's Fermi level to the bulk's HSE06 band edges through the electrostatic potential in that middle, with spin–orbit coupling in the valence edge. It and the interface energy are means of the cell's two interfaces. The interface energy is against the bulk semiconductor and the strained contact, whose strain energy is the learned potential's, at the chemical potentials given, which are in the middle of any range that is left free, and against the pure element for any added atoms. That with no reservoir has each cell at the potentials that favour it least, of those that the two crystals allow. A relaxation has settled once its forces are under 0.12 eV/Å and the next step promises under 0.03 eV, or once they are under 0.35 eV/Å and two steps have gained under 0.03 eV.", "check_against_measurements": {"summary": "This method failed its comparison with measurements on such contacts. Against published hole barriers of 38 contacts on bare or terminated diamond, it was 0.62 eV off (root mean square), and 0.31 eV too high on average. The difference between two contacts or terminations was 0.66 eV off, which ties with the 0.67 eV of predicting none. Compounds and interface energies are unchecked. That comparison came before terminated faces were made to keep their order, and a rerun of most of those cases was no better. The calculated gap is 5.30 eV, against a measured 5.47 (as quoted by Baumann and Nemanich, Journal of Applied Physics 83, 2072, 1998). So these values are this method's, and aren't known to be a real contact's.", "properties": {}}, "notes": ["every interface is clean and at 0 K; the search lets the outer 3 to 4 Å of each crystal mix, which for a reactive metal can take up most or all of the contact, as that may be only 11 Å thick", "the search is short and can miss the lowest arrangement, and the barriers have no image lowering or band bending", "the k-mesh is shifted to leave out the zone's centre, so states at a band's very edge aren't sampled; a negative barrier means that the Fermi level lies in the band, and its size is rough", "VASP supplied the band edges' small steps from the k-mesh to the true extrema, and the spin–orbit shift", "each face has one terminating atom for each of its outer atoms, and the search favoured arrangements that keep that layer on it under the contact"], "electron_barrier_eV": 3.63, "hole_barrier_eV": 1.66, "hse06_band_gap_eV": 5.3, "interface_energy_J_per_m2": 1.03, "interface_energy_with_no_reservoir_J_per_m2": 1.38, "values_are": "means over the cells", "cells_without_a_result": 0, "barrier_standard_error_eV": 0.12, "barrier_standard_error_is": "from the 0.17 eV by which such a contact's cells usually scatter", "chemical_potentials_against_the_elements_eV": {"C": 0.0, "Ti": -0.41, "Ni": -0.41}, "cells": [{"contact_face": "(10-1)", "contact_strains_percent": [2.7, -5.0], "area_angstrom2": 38.0, "formula": "C120N12Ni16Ti20", "electron_barrier_eV": 3.6, "hole_barrier_eV": 1.7, "interface_energy_J_per_m2": 0.86, "rough_electron_barriers_at_the_semiconductors_upper_and_lower_faces_from_the_field_in_its_middle_eV": [3.65, 3.54], "k_mesh": [6, 4, 1], "largest_force_eV_per_angstrom": 0.226, "relaxation_settled": true, "thickest_mixed_layer_angstrom": 0.0, "contact_atoms": 36, "contact_atoms_over_3.6_angstrom_from_the_semiconductors": 28, "structure_from_the_learned_potential": {"lattice_angstrom": [[5.035, 0.0, 0.0], [0.0, 7.553, 0.0], [-1.947, 3.469, 33.211]], "species": ["Ti", "Ti", "Ni", "Ni", "Ni", "Ni", "Ti", "Ti", "Ti", "Ti", "N", "N", "N", "N", "N", "N", "C", "C", "C", "C", "C", "C", "C", "C", "C", "C", "C", "C", "C", "C", "C", "C", "C", "C", "C", "C", "C", "C", "C", "C", "C", "C", "C", "C", "C", "C", "C", "C", "C", "C", "C", "C", "C", "C", "C", "C", "C", "C", "C", "C", "C", "C", "C", "C", "C", "C", "C", "C", "C", "C", "C", "C", "C", "C", "C", "C", "C", "C", "C", "C", "C", "C", "C", "C", "C", "C", "C", "C", "C", "C", "C", "C", "C", "C", "C", "C", "C", "C", "C", "C", "C", "C", "C", "C", "C", "C", "C", "C", "C", "C", "C", "C", "C", "C", "C", "C", "C", "C", "C", "C", "C", "C", "C", "C", "C", "C", "C", "C", "C", "C", "C", "C", "C", "C", "C", "C", "N", "N", "N", "N", "N", "N", "Ti", "Ti", "Ti", "Ti", "Ni", "Ni", "Ni", "Ni", "Ti", "Ti", "Ti", "Ti", "Ni", "Ni", "Ni", "Ni", "Ti", "Ti", "Ti", "Ti", "Ni", "Ni", "Ni", "Ni", "Ti", "Ti"], "cartesian_positions_angstrom": [[4.353, 1.214, -13.031], [4.259, 5.016, -13.005], [1.828, 5.013, -12.372], [1.972, 1.214, -12.004], [0.336, 3.108, -11.936], [0.325, 6.895, -11.864], [2.766, 3.426, -10.557], [2.748, 6.528, -10.502], [4.896, 1.268, -10.231], [0.304, 4.973, -10.24], [3.629, 4.97, -9.4], [3.786, 2.489, -9.29], [3.76, 7.53, -9.182], [1.306, 3.769, -8.887], [1.306, 6.262, -8.878], [1.208, 1.253, -8.835], [1.258, 2.526, -8.026], [1.252, 7.537, -8.04], [1.291, 5.006, -8.0], [3.756, 4.626, -7.984], [3.784, 2.91, -7.958], [3.771, 7.532, -7.917], [5.035, 4.996, -7.136], [2.503, 7.531, -7.126], [2.512, 2.56, -7.121], [0.005, 2.568, -7.124], [5.042, 7.546, -7.129], [2.525, 4.975, -7.106], [2.538, 1.269, -6.255], [5.034, 6.273, -6.246], [5.023, 1.276, -6.247], [2.527, 6.262, -6.24], [0.027, 3.775, -6.198], [2.495, 3.767, -6.18], [1.263, 1.274, -5.367], [1.265, 6.277, -5.337], [3.776, 1.259, -5.343], [3.781, 6.281, -5.348], [3.782, 3.77, -5.324], [1.258, 3.767, -5.308], [1.26, 7.56, -4.466], [3.777, 7.542, -4.456], [3.776, 2.514, -4.448], [3.778, 5.029, -4.448], [1.259, 2.506, -4.442], [1.257, 5.027, -4.437], [2.518, 0.0, -3.561], [2.518, 2.518, -3.561], [2.518, 5.036, -3.561], [0.0, 0.0, -3.561], [0.0, 2.518, -3.561], [0.0, 5.036, -3.561], [2.518, 1.259, -2.67], [2.518, 3.777, -2.67], [2.518, 6.294, -2.67], [0.0, 1.259, -2.67], [0.0, 3.777, -2.67], [5.036, 6.294, -2.67], [3.777, 6.294, -1.78], [3.777, 1.259, -1.78], [3.777, 3.777, -1.78], [1.259, 6.294, -1.78], [1.259, 1.259, -1.78], [1.259, 3.777, -1.78], [3.777, 7.553, -0.89], [3.777, 2.518, -0.89], [3.777, 5.036, -0.89], [1.259, 7.553, -0.89], [1.259, 2.518, -0.89], [1.259, 5.036, -0.89], [0.0, 5.036, 0.0], [0.0, 0.0, 0.0], [0.0, 2.518, 0.0], [2.518, 5.036, 0.0], [2.518, 0.0, 0.0], [2.518, 2.518, 0.0], [0.0, 6.294, 0.89], [0.0, 1.259, 0.89], [0.0, 3.777, 0.89], [2.518, 6.294, 0.89], [2.518, 1.259, 0.89], [2.518, 3.777, 0.89], [1.259, 3.777, 1.78], [1.259, 6.294, 1.78], [1.259, 1.259, 1.78], [3.777, 3.777, 1.78], [3.777, 6.294, 1.78], [3.777, 1.259, 1.78], [1.259, 5.036, 2.67], [1.259, 7.553, 2.67], [1.259, 2.518, 2.67], [3.777, 5.036, 2.67], [3.777, 7.553, 2.67], [3.777, 2.518, 2.67], [2.518, 2.518, 3.561], [2.518, 5.036, 3.561], [2.518, 0.0, 3.561], [5.036, 2.518, 3.561], [5.036, 5.036, 3.561], [5.036, 0.0, 3.561], [2.523, 1.264, 4.444], [5.047, 1.265, 4.447], [0.012, 6.285, 4.449], [2.53, 6.286, 4.448], [5.039, 3.781, 4.453], [2.522, 3.778, 4.449], [3.788, 6.286, 5.332], [3.784, 1.263, 5.322], [1.269, 1.268, 5.336], [1.265, 3.786, 5.34], [1.272, 6.294, 5.336], [3.778, 3.775, 5.341], [3.796, 7.55, 6.19], [1.271, 0.001, 6.209], [3.784, 2.525, 6.226], [1.26, 2.534, 6.23], [1.261, 5.036, 6.242], [3.778, 5.024, 6.243], [2.554, 0.009, 7.069], [5.037, 7.548, 7.082], [2.522, 2.535, 7.117], [5.032, 2.522, 7.126], [0.009, 5.031, 7.143], [2.51, 5.033, 7.149], [5.02, 1.24, 7.957], [2.528, 1.26, 7.951], [2.528, 6.325, 7.984], [0.022, 6.293, 7.999], [5.015, 3.776, 8.057], [2.487, 3.771, 8.072], [1.271, 1.226, 8.808], [1.271, 6.455, 8.827], [3.749, 1.244, 8.885], [3.823, 6.31, 8.886], [3.762, 3.782, 8.929], [1.198, 3.635, 9.034], [1.222, 0.06, 9.619], [1.2, 2.31, 9.674], [3.764, 7.539, 9.739], [3.792, 5.074, 9.773], [3.75, 2.481, 9.77], [1.252, 4.39, 10.291], [2.218, 6.228, 10.652], [5.02, 0.984, 11.085], [2.359, 2.937, 11.149], [4.88, 4.71, 11.602], [2.272, 0.919, 12.501], [0.768, 6.571, 12.767], [2.425, 4.71, 12.876], [0.819, 2.817, 13.138], [3.409, 6.687, 13.627], [3.464, 2.72, 13.756], [0.716, 0.819, 14.472], [0.585, 4.801, 14.567], [3.226, 0.9, 15.315], [3.22, 4.715, 15.341], [1.645, 2.789, 15.708], [1.699, 6.604, 15.835], [4.226, 2.739, 16.56], [4.223, 6.655, 16.586], [1.568, 0.945, 17.395], [1.572, 4.664, 17.348], [4.164, 0.925, 18.282], [4.09, 4.692, 18.011], [2.577, 2.819, 18.623], [2.569, 6.572, 18.616], [5.097, 2.957, 19.473], [5.12, 6.435, 19.46]]}, "structure_relaxed_in_r2scan": {"lattice_angstrom": [[5.035, 0.0, 0.0], [0.0, 7.553, 0.0], [-1.991, 3.431, 33.211]], "species": ["Ti", "Ti", "Ni", "Ni", "Ni", "Ni", "Ti", "Ti", "Ti", "Ti", "N", "N", "N", "N", "N", "N", "C", "C", "C", "C", "C", "C", "C", "C", "C", "C", "C", "C", "C", "C", "C", "C", "C", "C", "C", "C", "C", "C", "C", "C", "C", "C", "C", "C", "C", "C", "C", "C", "C", "C", "C", "C", "C", "C", "C", "C", "C", "C", "C", "C", "C", "C", "C", "C", "C", "C", "C", "C", "C", "C", "C", "C", "C", "C", "C", "C", "C", "C", "C", "C", "C", "C", "C", "C", "C", "C", "C", "C", "C", "C", "C", "C", "C", "C", "C", "C", "C", "C", "C", "C", "C", "C", "C", "C", "C", "C", "C", "C", "C", "C", "C", "C", "C", "C", "C", "C", "C", "C", "C", "C", "C", "C", "C", "C", "C", "C", "C", "C", "C", "C", "C", "C", "C", "C", "C", "C", "N", "N", "N", "N", "N", "N", "Ti", "Ti", "Ti", "Ti", "Ni", "Ni", "Ni", "Ni", "Ti", "Ti", "Ti", "Ti", "Ni", "Ni", "Ni", "Ni", "Ti", "Ti", "Ti", "Ti", "Ni", "Ni", "Ni", "Ni", "Ti", "Ti"], "cartesian_positions_angstrom": [[4.362, 1.233, -13.048], [4.282, 5.071, -13.023], [1.79, 5.049, -12.362], [1.934, 1.267, -12.084], [0.27, 3.15, -11.974], [0.276, 6.915, -11.86], [2.764, 3.45, -10.596], [2.722, 6.524, -10.494], [4.906, 1.291, -10.239], [0.271, 4.917, -10.259], [3.624, 4.998, -9.4], [3.796, 2.538, -9.313], [3.765, 7.588, -9.193], [1.302, 3.783, -8.886], [1.292, 6.257, -8.878], [1.194, 1.264, -8.827], [1.261, 2.534, -8.026], [1.251, 7.547, -8.034], [1.296, 5.016, -7.998], [3.752, 4.635, -7.988], [3.792, 2.934, -7.966], [3.774, 7.546, -7.934], [5.037, 5.005, -7.14], [2.508, 7.532, -7.131], [2.52, 2.56, -7.13], [0.007, 2.569, -7.119], [5.04, 7.551, -7.123], [2.525, 4.991, -7.109], [2.528, 1.268, -6.258], [5.023, 6.282, -6.244], [5.033, 1.276, -6.246], [2.522, 6.276, -6.237], [0.03, 3.782, -6.196], [2.488, 3.776, -6.188], [1.261, 1.27, -5.354], [1.257, 6.283, -5.347], [3.776, 1.264, -5.353], [3.775, 6.289, -5.345], [3.777, 3.772, -5.33], [1.258, 3.78, -5.304], [1.26, 7.556, -4.46], [3.776, 7.554, -4.456], [3.78, 2.517, -4.447], [3.775, 5.031, -4.449], [1.258, 2.517, -4.44], [1.257, 5.036, -4.439], [2.518, 0.0, -3.561], [2.518, 2.518, -3.561], [2.518, 5.036, -3.561], [0.0, 0.0, -3.561], [0.0, 2.518, -3.561], [0.0, 5.036, -3.561], [2.518, 1.259, -2.67], [2.518, 3.777, -2.67], [2.518, 6.294, -2.67], [0.0, 1.259, -2.67], [0.0, 3.777, -2.67], [5.036, 6.294, -2.67], [3.777, 6.294, -1.78], [3.777, 1.259, -1.78], [3.777, 3.777, -1.78], [1.259, 6.294, -1.78], [1.259, 1.259, -1.78], [1.259, 3.777, -1.78], [3.777, 7.553, -0.89], [3.777, 2.518, -0.89], [3.777, 5.036, -0.89], [1.259, 7.553, -0.89], [1.259, 2.518, -0.89], [1.259, 5.036, -0.89], [0.0, 5.036, 0.0], [0.0, 0.0, 0.0], [0.0, 2.518, 0.0], [2.518, 5.036, 0.0], [2.518, 0.0, 0.0], [2.518, 2.518, 0.0], [0.0, 6.294, 0.89], [0.0, 1.259, 0.89], [0.0, 3.777, 0.89], [2.518, 6.294, 0.89], [2.518, 1.259, 0.89], [2.518, 3.777, 0.89], [1.259, 3.777, 1.78], [1.259, 6.294, 1.78], [1.259, 1.259, 1.78], [3.777, 3.777, 1.78], [3.777, 6.294, 1.78], [3.777, 1.259, 1.78], [1.259, 5.036, 2.67], [1.259, 7.553, 2.67], [1.259, 2.518, 2.67], [3.777, 5.036, 2.67], [3.777, 7.553, 2.67], [3.777, 2.518, 2.67], [2.518, 2.518, 3.561], [2.518, 5.036, 3.561], [2.518, 0.0, 3.561], [5.036, 2.518, 3.561], [5.036, 5.036, 3.561], [5.036, 0.0, 3.561], [2.519, 1.263, 4.446], [5.04, 1.265, 4.445], [0.005, 6.287, 4.448], [2.517, 6.288, 4.449], [5.038, 3.779, 4.453], [2.516, 3.778, 4.453], [3.779, 6.288, 5.334], [3.782, 1.262, 5.328], [1.261, 1.264, 5.336], [1.259, 3.782, 5.347], [1.26, 6.292, 5.341], [3.777, 3.783, 5.344], [3.787, 7.551, 6.199], [1.265, 0.001, 6.211], [3.775, 2.529, 6.226], [1.255, 2.527, 6.234], [1.258, 5.031, 6.246], [3.777, 5.03, 6.253], [2.544, 0.007, 7.074], [5.035, 7.548, 7.087], [2.516, 2.528, 7.124], [5.025, 2.523, 7.127], [0.01, 5.026, 7.146], [2.505, 5.034, 7.153], [5.021, 1.242, 7.97], [2.526, 1.25, 7.96], [2.544, 6.331, 7.983], [0.038, 6.287, 8.002], [5.018, 3.775, 8.064], [2.49, 3.769, 8.074], [1.272, 1.222, 8.822], [1.286, 6.439, 8.841], [3.748, 1.237, 8.88], [3.839, 6.311, 8.874], [3.76, 3.787, 8.94], [1.2, 3.639, 9.027], [1.226, 0.056, 9.644], [1.196, 2.321, 9.679], [3.759, 7.532, 9.738], [3.773, 5.082, 9.771], [3.742, 2.47, 9.777], [1.245, 4.402, 10.274], [2.223, 6.207, 10.688], [5.013, 0.955, 11.115], [2.352, 2.916, 11.137], [4.899, 4.701, 11.598], [2.268, 0.928, 12.515], [0.714, 6.583, 12.824], [2.463, 4.714, 12.888], [0.774, 2.808, 13.139], [3.359, 6.7, 13.658], [3.405, 2.698, 13.786], [0.702, 0.845, 14.474], [0.57, 4.782, 14.532], [3.212, 0.897, 15.362], [3.196, 4.714, 15.351], [1.62, 2.791, 15.737], [1.652, 6.594, 15.812], [4.192, 2.773, 16.588], [4.184, 6.614, 16.602], [1.539, 0.929, 17.368], [1.557, 4.673, 17.333], [4.109, 0.92, 18.242], [4.079, 4.687, 18.08], [2.515, 2.81, 18.605], [2.522, 6.57, 18.615], [5.04, 2.9, 19.508], [5.073, 6.493, 19.477]]}}, {"contact_face": "(100)", "contact_strains_percent": [2.6, -5.0], "area_angstrom2": 38.0, "formula": "C108N12Ni16Ti20", "electron_barrier_eV": 3.67, "hole_barrier_eV": 1.63, "interface_energy_J_per_m2": 1.21, "k_mesh": [6, 4, 1], "largest_force_eV_per_angstrom": 0.311, "relaxation_settled": true, "thickest_mixed_layer_angstrom": 0.0, "contact_atoms": 36, "contact_atoms_over_3.6_angstrom_from_the_semiconductors": 28, "structure_from_the_learned_potential": {"lattice_angstrom": [[5.035, 0.0, 0.0], [0.0, 7.553, 0.0], [0.477, -3.741, 31.289]], "species": ["Ti", "Ti", "Ni", "Ni", "Ni", "Ni", "Ti", "Ti", "Ti", "Ti", "N", "N", "N", "N", "N", "N", "C", "C", "C", "C", "C", "C", "C", "C", "C", "C", "C", "C", "C", "C", "C", "C", "C", "C", "C", "C", "C", "C", "C", "C", "C", "C", "C", "C", "C", "C", "C", "C", "C", "C", "C", "C", "C", "C", "C", "C", "C", "C", "C", "C", "C", "C", "C", "C", "C", "C", "C", "C", "C", "C", "C", "C", "C", "C", "C", "C", "C", "C", "C", "C", "C", "C", "C", "C", "C", "C", "C", "C", "C", "C", "C", "C", "C", "C", "C", "C", "C", "C", "C", "C", "C", "C", "C", "C", "C", "C", "C", "C", "C", "C", "C", "C", "C", "C", "C", "C", "C", "C", "C", "C", "C", "C", "C", "C", "N", "N", "N", "N", "N", "N", "Ti", "Ti", "Ti", "Ti", "Ni", "Ni", "Ni", "Ni", "Ti", "Ti", "Ti", "Ti", "Ni", "Ni", "Ni", "Ni", "Ti", "Ti", "Ti", "Ti", "Ni", "Ni", "Ni", "Ni", "Ti", "Ti"], "cartesian_positions_angstrom": [[3.482, 1.456, -12.871], [3.418, 5.439, -12.75], [0.837, 1.559, -12.246], [2.448, 3.454, -11.979], [0.779, 5.318, -11.87], [2.289, 7.214, -11.601], [4.893, 3.45, -10.713], [2.374, 1.681, -10.255], [5.03, 7.279, -10.199], [2.229, 4.966, -9.766], [1.259, 3.128, -9.397], [3.762, 1.22, -8.877], [3.807, 3.814, -8.88], [3.771, 6.285, -8.857], [1.21, 1.05, -8.782], [1.233, 6.348, -8.728], [1.215, 2.375, -8.138], [3.773, 2.524, -8.041], [3.838, 5.054, -8.01], [3.758, 7.535, -7.995], [1.278, 5.182, -7.944], [1.275, 7.516, -7.919], [2.505, 2.508, -7.182], [5.024, 2.508, -7.169], [0.026, 5.028, -7.118], [2.543, 5.061, -7.108], [2.532, 7.544, -7.066], [5.023, 7.524, -7.067], [2.507, 3.772, -6.266], [0.011, 3.767, -6.262], [5.028, 1.256, -6.239], [2.52, 1.27, -6.241], [5.033, 6.277, -6.193], [2.549, 6.294, -6.192], [3.78, 3.763, -5.362], [1.257, 3.765, -5.355], [1.258, 1.267, -5.351], [3.774, 1.273, -5.344], [1.267, 6.288, -5.324], [3.786, 6.287, -5.307], [3.774, 2.521, -4.454], [1.26, 2.514, -4.453], [1.257, 5.03, -4.448], [1.263, 0.001, -4.452], [3.777, 5.026, -4.445], [3.778, 7.554, -4.442], [2.518, 0.0, -3.561], [2.518, 2.518, -3.561], [2.518, 5.036, -3.561], [0.0, 0.0, -3.561], [0.0, 2.518, -3.561], [0.0, 5.036, -3.561], [2.518, 1.259, -2.67], [2.518, 3.777, -2.67], [2.518, 6.294, -2.67], [0.0, 1.259, -2.67], [0.0, 3.777, -2.67], [5.036, 6.294, -2.67], [3.777, 6.294, -1.78], [3.777, 1.259, -1.78], [3.777, 3.777, -1.78], [1.259, 6.294, -1.78], [1.259, 1.259, -1.78], [1.259, 3.777, -1.78], [3.777, 7.553, -0.89], [3.777, 2.518, -0.89], [3.777, 5.036, -0.89], [1.259, 7.553, -0.89], [1.259, 2.518, -0.89], [1.259, 5.036, -0.89], [0.0, 5.036, 0.0], [0.0, 0.0, 0.0], [0.0, 2.518, 0.0], [2.518, 5.036, 0.0], [2.518, 0.0, 0.0], [2.518, 2.518, 0.0], [0.0, 6.294, 0.89], [0.0, 1.259, 0.89], [0.0, 3.777, 0.89], [2.518, 6.294, 0.89], [2.518, 1.259, 0.89], [2.518, 3.777, 0.89], [1.259, 3.777, 1.78], [1.259, 6.294, 1.78], [1.259, 1.259, 1.78], [3.777, 3.777, 1.78], [3.777, 6.294, 1.78], [3.777, 1.259, 1.78], [1.259, 5.036, 2.67], [1.259, 7.553, 2.67], [1.259, 2.518, 2.67], [3.777, 5.036, 2.67], [3.777, 7.553, 2.67], [3.777, 2.518, 2.67], [2.518, 2.518, 3.561], [2.518, 5.036, 3.561], [2.518, 0.0, 3.561], [5.036, 2.518, 3.561], [5.036, 5.036, 3.561], [5.036, 0.0, 3.561], [2.509, 6.298, 4.425], [5.032, 6.298, 4.441], [2.524, 3.768, 4.459], [0.004, 3.771, 4.454], [0.001, 1.261, 4.467], [2.52, 1.265, 4.472], [3.759, 6.286, 5.307], [1.264, 6.3, 5.314], [3.785, 3.764, 5.354], [1.264, 3.774, 5.349], [1.247, 1.274, 5.367], [3.793, 1.261, 5.372], [1.274, 5.059, 6.187], [3.772, 5.038, 6.186], [3.762, 7.53, 6.214], [1.232, 0.014, 6.222], [3.798, 2.524, 6.307], [1.271, 2.52, 6.296], [5.022, 5.077, 7.046], [5.019, 7.416, 7.058], [2.468, 7.546, 7.114], [2.551, 5.053, 7.111], [2.524, 2.519, 7.161], [0.051, 2.665, 7.262], [0.026, 6.252, 7.845], [0.053, 3.984, 7.906], [2.535, 6.312, 7.972], [2.495, 1.229, 8.007], [2.542, 3.82, 8.004], [5.044, 1.913, 8.514], [4.07, 0.079, 8.886], [1.266, 5.318, 9.314], [3.923, 3.354, 9.382], [1.406, 1.593, 9.832], [4.019, 5.376, 10.725], [0.487, 7.276, 10.989], [3.857, 1.586, 11.108], [0.428, 3.477, 11.372], [2.88, 7.153, 11.863], [2.815, 3.583, 11.991], [0.656, 1.482, 12.79], [0.529, 5.478, 12.709], [3.071, 1.576, 13.573], [3.052, 5.393, 13.573], [4.592, 7.246, 14.083], [4.644, 3.497, 13.935], [2.074, 7.223, 14.816], [2.058, 3.515, 14.792], [4.71, 1.625, 15.593], [4.722, 5.339, 15.616], [2.194, 1.607, 16.319], [2.14, 5.355, 16.474], [3.713, 7.276, 16.841], [3.736, 3.46, 16.83], [1.094, 7.368, 17.622], [1.219, 3.372, 17.701]]}, "structure_relaxed_in_r2scan": {"lattice_angstrom": [[5.035, 0.0, 0.0], [0.0, 7.553, 0.0], [0.499, -3.733, 31.289]], "species": ["Ti", "Ti", "Ni", "Ni", "Ni", "Ni", "Ti", "Ti", "Ti", "Ti", "N", "N", "N", "N", "N", "N", "C", "C", "C", "C", "C", "C", "C", "C", "C", "C", "C", "C", "C", "C", "C", "C", "C", "C", "C", "C", "C", "C", "C", "C", "C", "C", "C", "C", "C", "C", "C", "C", "C", "C", "C", "C", "C", "C", "C", "C", "C", "C", "C", "C", "C", "C", "C", "C", "C", "C", "C", "C", "C", "C", "C", "C", "C", "C", "C", "C", "C", "C", "C", "C", "C", "C", "C", "C", "C", "C", "C", "C", "C", "C", "C", "C", "C", "C", "C", "C", "C", "C", "C", "C", "C", "C", "C", "C", "C", "C", "C", "C", "C", "C", "C", "C", "C", "C", "C", "C", "C", "C", "C", "C", "C", "C", "C", "C", "N", "N", "N", "N", "N", "N", "Ti", "Ti", "Ti", "Ti", "Ni", "Ni", "Ni", "Ni", "Ti", "Ti", "Ti", "Ti", "Ni", "Ni", "Ni", "Ni", "Ti", "Ti", "Ti", "Ti", "Ni", "Ni", "Ni", "Ni", "Ti", "Ti"], "cartesian_positions_angstrom": [[3.426, 1.438, -12.893], [3.355, 5.438, -12.775], [0.789, 1.548, -12.276], [2.462, 3.45, -12.0], [0.715, 5.325, -11.931], [2.273, 7.22, -11.631], [4.896, 3.443, -10.717], [2.353, 1.657, -10.255], [5.012, 7.248, -10.231], [2.222, 4.946, -9.809], [1.245, 3.142, -9.396], [3.743, 1.21, -8.898], [3.774, 3.821, -8.887], [3.766, 6.27, -8.857], [1.197, 1.062, -8.796], [1.225, 6.347, -8.762], [1.197, 2.383, -8.146], [3.754, 2.524, -8.055], [3.838, 5.051, -7.99], [3.746, 7.529, -8.001], [1.285, 5.176, -7.962], [1.27, 7.514, -7.942], [2.485, 2.509, -7.19], [5.015, 2.515, -7.18], [0.038, 5.034, -7.12], [2.542, 5.073, -7.101], [2.524, 7.542, -7.081], [5.018, 7.524, -7.087], [2.506, 3.777, -6.272], [0.007, 3.77, -6.265], [5.022, 1.256, -6.249], [2.511, 1.266, -6.245], [5.033, 6.286, -6.195], [2.543, 6.3, -6.191], [3.775, 3.766, -5.367], [1.258, 3.768, -5.365], [1.253, 1.266, -5.351], [3.77, 1.272, -5.347], [1.267, 6.293, -5.323], [3.782, 6.294, -5.311], [3.776, 2.52, -4.454], [1.258, 2.521, -4.457], [1.26, 5.027, -4.453], [1.257, 0.005, -4.449], [3.777, 5.027, -4.452], [3.779, 7.56, -4.444], [2.518, 0.0, -3.561], [2.518, 2.518, -3.561], [2.518, 5.036, -3.561], [0.0, 0.0, -3.561], [0.0, 2.518, -3.561], [0.0, 5.036, -3.561], [2.518, 1.259, -2.67], [2.518, 3.777, -2.67], [2.518, 6.294, -2.67], [0.0, 1.259, -2.67], [0.0, 3.777, -2.67], [5.036, 6.294, -2.67], [3.777, 6.294, -1.78], [3.777, 1.259, -1.78], [3.777, 3.777, -1.78], [1.259, 6.294, -1.78], [1.259, 1.259, -1.78], [1.259, 3.777, -1.78], [3.777, 7.553, -0.89], [3.777, 2.518, -0.89], [3.777, 5.036, -0.89], [1.259, 7.553, -0.89], [1.259, 2.518, -0.89], [1.259, 5.036, -0.89], [0.0, 5.036, 0.0], [0.0, 0.0, 0.0], [0.0, 2.518, 0.0], [2.518, 5.036, 0.0], [2.518, 0.0, 0.0], [2.518, 2.518, 0.0], [0.0, 6.294, 0.89], [0.0, 1.259, 0.89], [0.0, 3.777, 0.89], [2.518, 6.294, 0.89], [2.518, 1.259, 0.89], [2.518, 3.777, 0.89], [1.259, 3.777, 1.78], [1.259, 6.294, 1.78], [1.259, 1.259, 1.78], [3.777, 3.777, 1.78], [3.777, 6.294, 1.78], [3.777, 1.259, 1.78], [1.259, 5.036, 2.67], [1.259, 7.553, 2.67], [1.259, 2.518, 2.67], [3.777, 5.036, 2.67], [3.777, 7.553, 2.67], [3.777, 2.518, 2.67], [2.518, 2.518, 3.561], [2.518, 5.036, 3.561], [2.518, 0.0, 3.561], [5.036, 2.518, 3.561], [5.036, 5.036, 3.561], [5.036, 0.0, 3.561], [2.51, 6.296, 4.425], [5.028, 6.296, 4.438], [2.524, 3.765, 4.454], [0.003, 3.77, 4.456], [-0.002, 1.267, 4.466], [2.52, 1.268, 4.471], [3.749, 6.294, 5.302], [1.261, 6.302, 5.311], [3.782, 3.766, 5.352], [1.271, 3.774, 5.348], [1.25, 1.271, 5.365], [3.788, 1.261, 5.377], [1.27, 5.054, 6.191], [3.762, 5.046, 6.185], [3.752, 7.521, 6.209], [1.224, 0.008, 6.227], [3.808, 2.525, 6.297], [1.28, 2.523, 6.283], [5.02, 5.074, 7.046], [5.009, 7.414, 7.067], [2.458, 7.537, 7.098], [2.539, 5.061, 7.107], [2.538, 2.513, 7.162], [0.064, 2.651, 7.252], [0.033, 6.242, 7.867], [0.063, 3.974, 7.901], [2.529, 6.319, 7.964], [2.52, 1.214, 7.991], [2.55, 3.828, 8.003], [5.05, 1.894, 8.502], [4.073, 0.089, 8.914], [1.281, 5.341, 9.335], [3.941, 3.379, 9.36], [1.399, 1.593, 9.823], [4.023, 5.369, 10.737], [0.545, 7.265, 11.038], [3.833, 1.587, 11.107], [0.471, 3.487, 11.382], [2.942, 7.15, 11.882], [2.868, 3.599, 12.0], [0.673, 1.493, 12.762], [0.546, 5.46, 12.71], [3.088, 1.574, 13.566], [3.07, 5.393, 13.584], [4.623, 7.252, 14.069], [4.652, 3.492, 13.957], [2.098, 7.234, 14.816], [2.078, 3.503, 14.788], [4.696, 1.622, 15.581], [4.716, 5.353, 15.609], [2.171, 1.605, 16.328], [2.142, 5.364, 16.439], [3.705, 7.282, 16.83], [3.724, 3.463, 16.813], [1.086, 7.363, 17.635], [1.212, 3.396, 17.688]]}}], "notes_on_the_results": {"notes": ["the search could add or remove atoms at the chemical potentials given, as if from a reservoir, and the interface energy includes what that gained; had the two crystals been their only source, with pure elements left over, the same cells would give 1.38 J/m², or less if those elements reacted in turn"]}, "run_times": ["structure search with the learned potential PET-MAD, 2 runs (156 to 168 atoms): 1,359 to 1,383 s each on 16 vCPUs (AMD EPYC).", "r²SCAN relaxation in our DFT code, 2 runs (156 to 168 atoms): 233 to 316 s each on 16 vCPUs (AMD EPYC).", "r²SCAN single point in our DFT code, 2 runs (156 to 168 atoms): 385 to 562 s each on 16 vCPUs (AMD EPYC)."]}